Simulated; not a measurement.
{"formula": "SrLaCoO4", "space_group": "I4mm", "property": "Raman spectrum", "method": {"name": "harmonic modes at Γ, from force constants and Born charges by perturbation theory in r²SCAN+U, and Raman tensors by perturbation theory in r²SCAN, with Placzek's formula for a powder's areas at 532 nm and 300 K, off resonance", "program": "The DFT code, with our own scripts for the modes, their symmetries and their areas", "known_error": "In our tests on 40 insulators, half of 110 measured Raman lines were met within 1.4%, and nine in ten within 7%; the line of largest area was the one that is measured strongest in 8 of 10 crystals (whose spectra we took from memory), and no efficiency was set against a measured one."}, "notes": ["Strongest means of largest area. Widths aren't calculated, and a narrow line may stand taller.", "Only a few kinds of bond are examined in naming a mode's motion, so it may also stretch others.", "Stability away from Γ wasn't calculated.", "The remaining notes are on the crystal's structure and ground state.", "In a compound of low-spin Fe, Co or Ni without moments, the gap in r²SCAN+U can be too wide as well as too narrow."], "caution": "Some of these results are doubtful; see the notes after them.", "structure": {"cell": {"a": 3.801, "c": 12.308}, "sites": [["Sr", "2a", 0, 0, 0], ["La", "2a", 0, 0, 0.2797], ["Co", "2a", 0, 0, 0.6352], ["O", "2a", 0, 0, 0.4755], ["O", "2a", 0, 0, 0.7988], ["O", "4b", 0, 0.5, 0.1455]], "relaxed_in": "r²SCAN+U (U = 2.3 eV on Co)", "starting_structure": "a calculated one from the Materials Project"}, "values": {"lines_allowed_by_symmetry": 12, "strongest_line_cm-1": 325, "strongest_line_percent_of_area": 49, "strongest_line_efficiency_1e-9_per_cm_per_sr": 4800, "total_efficiency_1e-9_per_cm_per_sr": 9800, "lines": [{"frequency_cm-1": 119, "symmetry": "E", "area_percent_of_strongest": 3, "kinetic_energy_and_motion": "La 50%, Sr 46%"}, {"frequency_cm-1": 170, "symmetry": "E", "area_percent_of_strongest": 1, "kinetic_energy_and_motion": "O 32%, Co 32%, Sr 28%"}, {"frequency_cm-1": 213, "symmetry": "A1", "area_percent_of_strongest": 11, "kinetic_energy_and_motion": "Co 45%, Sr 40%"}, {"frequency_cm-1": 232, "symmetry": "A1", "area_percent_of_strongest": 18, "kinetic_energy_and_motion": "La 55%, Sr 35%"}, {"frequency_cm-1": 278, "symmetry": "E", "area_percent_of_strongest": 2, "kinetic_energy_and_motion": "O 99%"}, {"frequency_cm-1": 305, "symmetry": "E", "area_percent_of_strongest": "<1", "kinetic_energy_and_motion": "O 95%"}, {"frequency_cm-1": 325, "symmetry": "B1", "area_percent_of_strongest": 100, "kinetic_energy_and_motion": "O 100%"}, {"frequency_cm-1": 361, "symmetry": "A1", "area_percent_of_strongest": 33, "kinetic_energy_and_motion": "O 70%, Co 27%; stretches Co–O"}, {"frequency_cm-1": 364, "symmetry": "E", "area_percent_of_strongest": 12, "kinetic_energy_and_motion": "O 66%, Co 33%"}, {"frequency_cm-1": 463, "symmetry": "A1", "area_percent_of_strongest": 10, "kinetic_energy_and_motion": "O 99%"}, {"frequency_cm-1": 509, "symmetry": "A1", "area_percent_of_strongest": 14, "kinetic_energy_and_motion": "O 99%; stretches Co–O"}, {"frequency_cm-1": 574, "symmetry": "E", "area_percent_of_strongest": 1, "kinetic_energy_and_motion": "O 88%; stretches Co–O"}], "optical_modes_by_where_symmetry_allows_them": {"Raman": "B1", "Raman and infrared": "5A1 + 6E"}, "mean_electronic_permittivity": 5.54}, "ground_state": {"method": "r²SCAN+U", "program": "dft", "energy_above_hull_meV_per_atom": 6, "magnetic_order": "none"}, "notes_on_the_results": {"notes": ["In the vibration at 325 cm⁻¹, with the largest move of an atom taken as 0.1 Å, the first-order changes of length include −0.07 to +0.07 Å for La–O (2.41 to 2.70 Å long, and changing most at 2.52) and −0.07 to +0.07 Å for Sr–O (2.48 to 2.70 Å long, and changing most at 2.61).", "For the three strongest lines, the sites with at least 15% of the kinetic energy are: O3 (100%) in the B1 line at 325 cm⁻¹; O2 (28%), Co (27%) and O3 (27%) in the A1 line at 361 cm⁻¹; La (55%) and Sr (35%) in the A1 line at 232 cm⁻¹. An element's sites are numbered in the structure's order.", "With a least direct gap of only 1.05 eV in r²SCAN, the Raman strengths are rough, and in our test a gap of 1.2 eV gave ZnO the wrong strongest line. They grow fast as a gap narrows, so any error in the gap shows in them, and a laser of 2.33 eV that is near the real gap, or above it, gives other strengths, by resonance.", "Polar modes are given at their transverse frequencies, with only the Raman area that is scattered within about 15 cm⁻¹ of those. Their longitudinal and oblique waves scatter at other frequencies, up to 691 cm⁻¹, and are left out of the lines, the total and the shares.", "The remaining notes are on the crystal's structure and ground state.", "The crystal lies 6 meV per atom above another structure of this formula, one from our own calculations in space group C2/m."]}, "run_times": {"this_property": ["r²SCAN+U DFPT Γ-point phonons, permittivity and Born charges with their ground state (7 atoms, 147 k-points, further k-points of its own for the field's response): 57 s on 4 vCPUs (AMD EPYC).", "r²SCAN DFPT Raman tensors and χ⁽²⁾ with their ground state (7 atoms, 6×6×6 k-mesh, 13×13×13 k-mesh for the density and further k-points of its own for the field's response): 2.4 min on 16 vCPUs (AMD EPYC).", "r²SCAN single point, 2 runs (7 atoms): 7 s (100 k-points) and 10 s (400 k-points) on 4 vCPUs (AMD EPYC).", "r²SCAN single point with band energies, 2 runs (7 atoms, 400 k-points): 9 s (bands at 18 k-points) and 13 s (bands at 128 k-points) on 4 vCPUs (AMD EPYC).", "Together these used 45 vCPU-minutes."]}}